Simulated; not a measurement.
{"subject": "A step of wet etching: the Zr–O bond of Zr(OH)₃–OZr(OH)₃, attacked in water by H₃PO₄, with 2 further water molecules", "context": "The cluster is a free molecule that stands for one site of ZrO₂, with no lattice to hold it. A metal starts with at most four neighbours here, fewer than it has in many solids, and so may react far more easily than its film. Its levels include its uptake of water, which is taken to be fast, so they aren't like for like with a nonmetal's. It can take up only the case's own few waters, which it shares with any second metal, so it may still have too few. The etchant is met in hot phosphoric acid. Clusters and etchants are crossed systematically, so this needn't be a workable etch, and one step's rate isn't a film's etch rate.", "cluster_smiles": "[OH][Zr]([OH])([OH])[O:2][Zr:1]([OH])([OH])[OH]", "etchant_smiles": "[OH:3]P(O)(O)=O", "numbered_atoms": "1 is the centre, 2 leaves it, and 3 or an atom like it attacks. Protons on N, O, S and halogens are free to move, so the names are of the starting forms.", "total_charge": 0, "method": {"search": "A learned potential (OrbMol-v2), with a correction for the solvent that we fitted to DFT, searched at random for the complexes, intermediates and saddles, with protons passing directly or by way of the other molecules. It kept only paths on which the named etchant breaks the named bond, though a water may bind the centre too, and which leave the cluster's other bonds whole. So an attack by another of the molecules, on another bond or on a capping group may be faster. It also left out structures with a further bridge to a metal, which can be much lower. Most of that search ran on a quicker network that we taught to copy the potential, which then refined the lowest. A second search tried more of the waters on each metal, and other ways of sharing them and their protons, at the minima and saddles of the likelier paths, and a third did so again at those that then seemed to decide the barrier. DFT converged those that seemed clearly lower, and ωB97M-V chose among them. B3LYP-D4 binds each of a metal's ligands about 10 kJ/mol more weakly than ωB97M-V. That, and its liking for H₃O⁺, were then allowed for in choosing those forms, the paths and the side wells. All structures are closed shells, so no path by way of radicals, or of the solid's own electrons and holes, was searched.", "structures_and_vibrations": "B3LYP-D4 in PySCF, in a C-PCM continuum of water with SMD's radii (but at least 2 Å for metals), then converged the lowest candidates, followed each saddle downhill to both its ends by relaxations in short steps, and gave the vibrations, by differences of its forces. Its basis is def2-SVP on H to F, and def2-TZVP on heavier atoms without the main groups' f functions, with diffuse functions on N, chalcogens and halogens. Every structure, vibration and energy here is from DFT or beyond. ", "energies": "Final energies are single points by PySCF, in the def2-TZVPD basis with density fitting, in SMD's continuum of water at 25 °C, with SMD18's radii for Br and I and at least 2 Å for each metal. Elements past Kr have def2's scalar-relativistic core potentials, and there is no other relativity, no spin–orbit coupling and no counterpoise correction. The second continuum is C-PCM, with 1.2 times the van der Waals radii (1.32 Å for H, and at least 2.4 Å for metals) and no surface tensions. The values in a vacuum are on the same structures. There most ions with two or more negative charges don't bind their last electrons, which only the basis holds in. CCSD(T) is a composite estimate of its basis limit in a vacuum, with ωB97M-V's solvation energy added: Hartree–Fock in quadruple zeta, MP2's correlation extrapolated from triple and quadruple zeta (both by PySCF), and Psi4's DLPNO-CCSD(T) less its local MP2 in triple zeta, with its normal cut-offs, but for a tight one on pairs and looser ones on triples. The bases are jun-cc-pV(n+d)Z for H, B to F and Al to Cl, cc-pwCVnZ for the d block, and aug-cc-pwCVnZ less its highest diffuse shell for the heavier p block, with core potentials from Cu on. The d block's outer cores and the heavier p block's d shells are correlated, and other cores are frozen. On 14 small reactions of ours, the local approximation was 0.014 eV (0.6% of their mean size) from canonical CCSD(T) on average, and at most 0.04 eV (3%), and bound every complex a little too weakly.", "charges_and_bond_orders": "Charges, Wiberg's bond orders (both in intrinsic atomic orbitals) and frontier levels are ωB97M-V's in SMD. Atoms are numbered by their lines in that point's own structure, and angles are in degrees.", "free_energies": "A free energy adds to each method's energy the zero-point and thermal terms of a rigid rotor and harmonic oscillator, with Grimme's free-rotor entropy for soft modes, at 1 mol/L. Each state is the lowest arrangement that was found for it, with no symmetry number or entropy of conformers, so values are for one bond. Changes of conformer and of hydrogen bonds, the moves of protons away from an intermediate's centre or within the reactants' and products' complexes, and a metal's uptake of water are all taken to be fast.", "barriers_and_rates": "The barrier is the largest rise in free energy along the path, from the separate reactants, their complex, or any intermediate that is reached before that rise's top. B3LYP-D4, with estimated thermal terms, judges which minima off the path are so reached. But where such a minimum seemed deep enough to raise the barrier, and its way in lay within about 30 kJ/mol of that top, ωB97M-V at 25 °C settles it for all methods. Every method's barrier is along the path that is lowest by ωB97M-V, which needn't be its own lowest. Rates are Eyring's, with no tunnelling or recrossing. The continuum is that of pure water at 25 °C at every temperature, which is a rough stand-in for a hot or concentrated bath, and its own entropy is counted in the energy. Bringing molecules together costs a gas's entropy here, so a barrier from the separate reactants probably grows too fast with temperature, by roughly 15 kJ/mol in 100 K, and these rates give no reliable activation energy."}, "known_errors": "These calculations missed their check against measurements, in every method. On 31 measured rates of molecules in water, ωB97M-V's barriers are 13 kJ/mol (17%) off on average, which is over a hundredfold in rate. It orders 49 of 53 clearly different pairs of molecules' rates rightly, but its differences are about as far off as the measured ones are large. Against 19 etch rates of Si, Ge and their compounds, each taken as one site's barrier, it's 27 kJ/mol (30%) off, and orders only 16 of 21 clear pairs rightly, so it doesn't predict selectivities. Its 22 activation energies are 30 kJ/mol (51%) too low on average. No molecule tested an oxidation, fluoride's attack on Si, or any bond of Si or Ge but Si–O, and nothing tested HfO₂, ZrO₂, a low-k film or any III–V compound but AlN. For metals, ωB97M-V's barriers are 15 kJ/mol (29%) too low on average for eight exchanges on dissolved Al and Ga. Against nine etch rates of metals' oxides they are 44 (54%) too low, and order only 8 of 14 clear pairs rightly. In our own tests, three new searches in place of the one, with an earlier and less thorough way of following them up, moved 102 barriers by 4 kJ/mol (6%) on average, 13 of them by over 10, and by at most 26. Converging and vibrating the structures again in a triple-zeta basis on every atom moved 21 smaller cases' barriers by 1.2 kJ/mol (1.4%) on average, and by at most 4. The forces leave out the grid's response. Adding it, on a finer grid, moved 34 structures' free energies by 0.3 kJ/mol on average (0.4% of a typical barrier), and by at most 3.", "separate_reactants": {"about": "The zero of every level is the cluster alone at 1 mol/L, and the etchant together with its waters at 1 mol/L, each in the continuum. Its metal has taken up no more water there, so the other levels include any that it then binds. The etchant's waters are arranged as in a further search, for forms with fewer hydrogen bonds, whose softer vibrations lower the free energy. ", "cluster": {"centre": "Zr6", "centre's_charge": 1.84, "centre's_neighbours": [{"atoms": "Zr6–O5", "group": "O(Zr), which leaves", "length_ang": 1.965, "bond_order": 0.93, "charge": -0.84, "hydrogen_bonds_accepted": 0}, {"atoms": "Zr6–O7", "group": "OH", "length_ang": 2.01, "bond_order": 0.8, "charge": -0.86, "hydrogen_bonds_accepted": 1, "angle_from_the_leaving_atom": 103}, {"atoms": "Zr6–O8", "group": "OH", "length_ang": 1.994, "bond_order": 0.86, "charge": -0.87, "hydrogen_bonds_accepted": 0, "angle_from_the_leaving_atom": 111}, {"atoms": "Zr6–O9", "group": "OH", "length_ang": 1.986, "bond_order": 0.89, "charge": -0.86, "hydrogen_bonds_accepted": 0, "angle_from_the_leaving_atom": 114}], "highest_filled_eV": -10.892, "lowest_empty_eV": 0.507}, "etchant_with_its_waters": {"molecules": "H₃PO₄ + 2 H₂O", "highest_filled_eV": -11.094}}, "mechanism": "binding first: the metal takes a new group, beside its waters or in place of one, and the bond breaks afterwards", "lowest_path_found": [{"point": "the reactants' complex", "molecules": "Zr₂H₁₁O₉⁺ + H₂PO₄⁻", "free_energy_at_25_C_kJ_per_mol": {"ωB97M-V": -67.0, "PBE0-D3(BJ)": -66.1, "r²SCAN-D4": -73.4, "LC-ωPBE-D3(BJ)": -71.4, "ωB97M-V in C-PCM": -70.5}, "energy_without_thermal_terms_by_ωB97M-V_kJ_per_mol": -158.7, "centre": "Zr6", "centre's_charge": 1.84, "centre's_neighbours": [{"atoms": "Zr6–O5", "group": "O(Zr), which leaves", "length_ang": 1.949, "bond_order": 0.96, "charge": -0.82, "hydrogen_bonds_accepted": 0}, {"atoms": "Zr6–O7", "group": "OH₂", "length_ang": 2.203, "bond_order": 0.42, "charge": -0.71, "hydrogen_bonds_accepted": 0, "angle_from_the_leaving_atom": 89}, {"atoms": "Zr6–O8", "group": "OH", "length_ang": 1.983, "bond_order": 0.91, "charge": -0.84, "hydrogen_bonds_accepted": 0, "angle_from_the_leaving_atom": 124}, {"atoms": "Zr6–O9", "group": "OH", "length_ang": 2.035, "bond_order": 0.72, "charge": -0.84, "hydrogen_bonds_accepted": 1, "angle_from_the_leaving_atom": 117}, {"atoms": "Zr6–O16", "group": "OH₂", "length_ang": 2.224, "bond_order": 0.4, "charge": -0.71, "hydrogen_bonds_accepted": 0, "angle_from_the_leaving_atom": 85}]}, {"point": "saddle 1", "what": "Between the two ends of its descents, Zr6–O10 forms.", "unstable_mode_per_cm": "90i", "that_mode_mostly_changes": ["Zr6–O10"], "free_energy_at_25_C_kJ_per_mol": {"ωB97M-V": -64.3, "PBE0-D3(BJ)": -56.3, "r²SCAN-D4": -65.8, "LC-ωPBE-D3(BJ)": -64.3, "ωB97M-V in C-PCM": -91.3}, "energy_without_thermal_terms_by_ωB97M-V_kJ_per_mol": -142.8, "centre": "Zr6", "centre's_charge": 1.82, "centre's_neighbours": [{"atoms": "Zr6–O5", "group": "O(Zr), which leaves", "length_ang": 1.951, "bond_order": 0.94, "charge": -0.82, "hydrogen_bonds_accepted": 0}, {"atoms": "Zr6–O8", "group": "OH", "length_ang": 1.98, "bond_order": 0.93, "charge": -0.84, "hydrogen_bonds_accepted": 0, "angle_from_the_leaving_atom": 111}, {"atoms": "Zr6–O9", "group": "OH", "length_ang": 1.998, "bond_order": 0.84, "charge": -0.89, "hydrogen_bonds_accepted": 0, "angle_from_the_leaving_atom": 111}, {"atoms": "Zr6–O10", "group": "O(P)", "length_ang": 3.276, "bond_order": 0.04, "charge": -1.03, "hydrogen_bonds_accepted": 2, "angle_from_the_leaving_atom": 79}, {"atoms": "Zr6–O16", "group": "OH", "length_ang": 2.031, "bond_order": 0.73, "charge": -0.83, "hydrogen_bonds_accepted": 1, "angle_from_the_leaving_atom": 108}]}, {"point": "intermediate 1", "what": "an intermediate with the bond whole, and a new group other than water on the metal", "molecules": "Zr₂H₁₃PO₁₃", "free_energy_at_25_C_kJ_per_mol": {"ωB97M-V": -104.0, "PBE0-D3(BJ)": -88.7, "r²SCAN-D4": -101.9, "LC-ωPBE-D3(BJ)": -103.7, "ωB97M-V in C-PCM": -127.9}, "energy_without_thermal_terms_by_ωB97M-V_kJ_per_mol": -194.0, "centre": "Zr6", "centre's_charge": 1.7, "centre's_neighbours": [{"atoms": "Zr6–O5", "group": "O(Zr), which leaves", "length_ang": 2.014, "bond_order": 0.81, "charge": -0.81, "hydrogen_bonds_accepted": 0}, {"atoms": "Zr6–O7", "group": "OH₂", "length_ang": 2.376, "bond_order": 0.26, "charge": -0.71, "hydrogen_bonds_accepted": 0, "angle_from_the_leaving_atom": 165}, {"atoms": "Zr6–O8", "group": "OH", "length_ang": 1.997, "bond_order": 0.88, "charge": -0.85, "hydrogen_bonds_accepted": 0, "angle_from_the_leaving_atom": 100}, {"atoms": "Zr6–O9", "group": "OH", "length_ang": 1.999, "bond_order": 0.87, "charge": -0.85, "hydrogen_bonds_accepted": 0, "angle_from_the_leaving_atom": 101}, {"atoms": "Zr6–O10", "group": "O(P)", "length_ang": 2.131, "bond_order": 0.53, "charge": -0.98, "hydrogen_bonds_accepted": 0, "angle_from_the_leaving_atom": 94}, {"atoms": "Zr6–O16", "group": "OH₂", "length_ang": 2.383, "bond_order": 0.27, "charge": -0.74, "hydrogen_bonds_accepted": 0, "angle_from_the_leaving_atom": 87}]}, {"point": "saddle 2", "what": "Between the two ends of its descents, H28 moves from O10 to O5.", "unstable_mode_per_cm": "793i", "that_mode_mostly_changes": ["O5–H28", "O10–H28"], "free_energy_at_25_C_kJ_per_mol": {"ωB97M-V": -87.7, "PBE0-D3(BJ)": -76.3, "r²SCAN-D4": -91.0, "LC-ωPBE-D3(BJ)": -89.6, "ωB97M-V in C-PCM": -108.5}, "energy_without_thermal_terms_by_ωB97M-V_kJ_per_mol": -168.8, "centre": "Zr6", "centre's_charge": 1.82, "centre's_neighbours": [{"atoms": "Zr6–O5", "group": "O(Zr), which leaves", "length_ang": 2.013, "bond_order": 0.77, "charge": -0.85, "hydrogen_bonds_accepted": 1}, {"atoms": "Zr6–O7", "group": "OH₂", "length_ang": 2.247, "bond_order": 0.37, "charge": -0.72, "hydrogen_bonds_accepted": 0, "angle_from_the_leaving_atom": 85}, {"atoms": "Zr6–O8", "group": "OH", "length_ang": 2.003, "bond_order": 0.82, "charge": -0.82, "hydrogen_bonds_accepted": 1, "angle_from_the_leaving_atom": 107}, {"atoms": "Zr6–O9", "group": "OH", "length_ang": 1.988, "bond_order": 0.9, "charge": -0.84, "hydrogen_bonds_accepted": 0, "angle_from_the_leaving_atom": 130}, {"atoms": "Zr6–O14", "group": "O(P)", "length_ang": 2.097, "bond_order": 0.6, "charge": -0.95, "hydrogen_bonds_accepted": 0, "angle_from_the_leaving_atom": 86}], "other_changing_bonds": [{"atoms": "O5–H28", "length_ang": 1.268, "bond_order": 0.35}, {"atoms": "O10–H28", "length_ang": 1.161, "bond_order": 0.47}]}, {"point": "intermediate 2", "what": "an intermediate with the bond whole, and a new group other than water on the metal", "molecules": "Zr₂H₁₃PO₁₃", "free_energy_at_25_C_kJ_per_mol": {"ωB97M-V": -111.5, "PBE0-D3(BJ)": -95.8, "r²SCAN-D4": -108.9, "LC-ωPBE-D3(BJ)": -114.5, "ωB97M-V in C-PCM": -121.1}, "energy_without_thermal_terms_by_ωB97M-V_kJ_per_mol": -199.1, "centre": "Zr6", "centre's_charge": 1.82, "centre's_neighbours": [{"atoms": "Zr6–O5", "group": "OH(Zr), which leaves", "length_ang": 2.111, "bond_order": 0.55, "charge": -0.81, "hydrogen_bonds_accepted": 0}, {"atoms": "Zr6–O7", "group": "OH₂", "length_ang": 2.256, "bond_order": 0.36, "charge": -0.73, "hydrogen_bonds_accepted": 0, "angle_from_the_leaving_atom": 78}, {"atoms": "Zr6–O8", "group": "OH", "length_ang": 1.965, "bond_order": 0.97, "charge": -0.81, "hydrogen_bonds_accepted": 0, "angle_from_the_leaving_atom": 114}, {"atoms": "Zr6–O9", "group": "OH", "length_ang": 1.977, "bond_order": 0.92, "charge": -0.84, "hydrogen_bonds_accepted": 0, "angle_from_the_leaving_atom": 133}, {"atoms": "Zr6–O10", "group": "O(P)", "length_ang": 2.06, "bond_order": 0.66, "charge": -0.94, "hydrogen_bonds_accepted": 0, "angle_from_the_leaving_atom": 88}]}, {"point": "saddle 3", "what": "Between the two ends of its descents, Zr6–O12 forms.", "unstable_mode_per_cm": "48i", "that_mode_mostly_changes": ["Zr6–O12"], "free_energy_at_25_C_kJ_per_mol": {"ωB97M-V": -111.2, "PBE0-D3(BJ)": -93.3, "r²SCAN-D4": -108.2, "LC-ωPBE-D3(BJ)": -113.2, "ωB97M-V in C-PCM": -138.1}, "energy_without_thermal_terms_by_ωB97M-V_kJ_per_mol": -196.9, "centre": "Zr6", "centre's_charge": 1.79, "centre's_neighbours": [{"atoms": "Zr6–O5", "group": "OH(Zr), which leaves", "length_ang": 2.136, "bond_order": 0.51, "charge": -0.81, "hydrogen_bonds_accepted": 0}, {"atoms": "Zr6–O7", "group": "OH₂", "length_ang": 2.219, "bond_order": 0.4, "charge": -0.71, "hydrogen_bonds_accepted": 0, "angle_from_the_leaving_atom": 78}, {"atoms": "Zr6–O8", "group": "OH", "length_ang": 1.961, "bond_order": 0.98, "charge": -0.81, "hydrogen_bonds_accepted": 0, "angle_from_the_leaving_atom": 104}, {"atoms": "Zr6–O9", "group": "OH", "length_ang": 1.971, "bond_order": 0.94, "charge": -0.82, "hydrogen_bonds_accepted": 0, "angle_from_the_leaving_atom": 147}, {"atoms": "Zr6–O10", "group": "O(P)", "length_ang": 2.083, "bond_order": 0.62, "charge": -0.96, "hydrogen_bonds_accepted": 0, "angle_from_the_leaving_atom": 85}, {"atoms": "Zr6–O12", "group": "O(P)", "length_ang": 3.054, "bond_order": 0.07, "charge": -1.06, "hydrogen_bonds_accepted": 1, "angle_from_the_leaving_atom": 78}]}, {"point": "intermediate 3", "what": "an intermediate with the bond whole, and a new group other than water on the metal", "molecules": "Zr₂H₁₃PO₁₃", "free_energy_at_25_C_kJ_per_mol": {"ωB97M-V": -136.0, "PBE0-D3(BJ)": -112.8, "r²SCAN-D4": -128.5, "LC-ωPBE-D3(BJ)": -135.9, "ωB97M-V in C-PCM": -175.0}, "energy_without_thermal_terms_by_ωB97M-V_kJ_per_mol": -223.0, "centre": "Zr6", "centre's_charge": 1.74, "centre's_neighbours": [{"atoms": "Zr6–O5", "group": "OH(Zr), which leaves", "length_ang": 2.171, "bond_order": 0.46, "charge": -0.83, "hydrogen_bonds_accepted": 0}, {"atoms": "Zr6–O7", "group": "OH₂", "length_ang": 2.211, "bond_order": 0.41, "charge": -0.71, "hydrogen_bonds_accepted": 0, "angle_from_the_leaving_atom": 76}, {"atoms": "Zr6–O8", "group": "OH", "length_ang": 1.975, "bond_order": 0.94, "charge": -0.82, "hydrogen_bonds_accepted": 0, "angle_from_the_leaving_atom": 97}, {"atoms": "Zr6–O9", "group": "OH", "length_ang": 1.995, "bond_order": 0.89, "charge": -0.84, "hydrogen_bonds_accepted": 0, "angle_from_the_leaving_atom": 159}, {"atoms": "Zr6–O10", "group": "O(P)", "length_ang": 2.191, "bond_order": 0.48, "charge": -0.99, "hydrogen_bonds_accepted": 0, "angle_from_the_leaving_atom": 87}, {"atoms": "Zr6–O12", "group": "O(P)", "length_ang": 2.266, "bond_order": 0.37, "charge": -0.99, "hydrogen_bonds_accepted": 1, "angle_from_the_leaving_atom": 83}]}, {"point": "saddle 4", "what": "Between the two ends of its descents, Zr6–O5 breaks.", "unstable_mode_per_cm": "75i", "that_mode_mostly_changes": ["O5–Zr6"], "free_energy_at_25_C_kJ_per_mol": {"ωB97M-V": -85.4, "PBE0-D3(BJ)": -70.4, "r²SCAN-D4": -84.8, "LC-ωPBE-D3(BJ)": -87.5, "ωB97M-V in C-PCM": -104.1}, "energy_without_thermal_terms_by_ωB97M-V_kJ_per_mol": -172.5, "centre": "Zr6", "centre's_charge": 1.77, "centre's_neighbours": [{"atoms": "Zr6–O5", "group": "OH(Zr), which leaves", "length_ang": 3.257, "bond_order": 0.05, "charge": -0.8, "hydrogen_bonds_accepted": 1}, {"atoms": "Zr6–O7", "group": "OH", "length_ang": 1.975, "bond_order": 0.94, "charge": -0.82, "hydrogen_bonds_accepted": 0, "angle_from_the_leaving_atom": 167}, {"atoms": "Zr6–O8", "group": "OH", "length_ang": 1.979, "bond_order": 0.92, "charge": -0.83, "hydrogen_bonds_accepted": 0, "angle_from_the_leaving_atom": 70}, {"atoms": "Zr6–O9", "group": "OH", "length_ang": 2.059, "bond_order": 0.68, "charge": -0.84, "hydrogen_bonds_accepted": 1, "angle_from_the_leaving_atom": 90}, {"atoms": "Zr6–O10", "group": "O(P)", "length_ang": 2.21, "bond_order": 0.43, "charge": -0.98, "hydrogen_bonds_accepted": 1, "angle_from_the_leaving_atom": 68}, {"atoms": "Zr6–O12", "group": "O(P)", "length_ang": 2.169, "bond_order": 0.5, "charge": -1.01, "hydrogen_bonds_accepted": 0, "angle_from_the_leaving_atom": 72}]}, {"point": "the products' complex", "molecules": "ZrH₄PO₇⁻ + ZrH₉O₆⁺", "free_energy_at_25_C_kJ_per_mol": {"ωB97M-V": -88.1, "PBE0-D3(BJ)": -75.3, "r²SCAN-D4": -87.7, "LC-ωPBE-D3(BJ)": -89.7, "ωB97M-V in C-PCM": -104.1}, "energy_without_thermal_terms_by_ωB97M-V_kJ_per_mol": -173.4, "centre": "Zr6", "centre's_charge": 1.81, "centre's_neighbours": [{"atoms": "Zr6–O5", "group": "OH(Zr), which leaves", "length_ang": 3.595, "bond_order": 0, "charge": -0.82, "hydrogen_bonds_accepted": 1}, {"atoms": "Zr6–O7", "group": "OH", "length_ang": 1.992, "bond_order": 0.85, "charge": -0.83, "hydrogen_bonds_accepted": 1}, {"atoms": "Zr6–O8", "group": "OH", "length_ang": 2.048, "bond_order": 0.71, "charge": -0.84, "hydrogen_bonds_accepted": 1}, {"atoms": "Zr6–O9", "group": "OH", "length_ang": 1.97, "bond_order": 0.95, "charge": -0.82, "hydrogen_bonds_accepted": 0}, {"atoms": "Zr6–O10", "group": "O(P)", "length_ang": 2.194, "bond_order": 0.46, "charge": -0.97, "hydrogen_bonds_accepted": 1}, {"atoms": "Zr6–O12", "group": "O(P)", "length_ang": 2.174, "bond_order": 0.5, "charge": -1.01, "hydrogen_bonds_accepted": 0}]}], "barrier": {"at_25_C_kJ_per_mol": {"ωB97M-V": 50.6, "PBE0-D3(BJ)": 42.4, "r²SCAN-D4": 43.7, "LC-ωPBE-D3(BJ)": 48.4, "ωB97M-V in C-PCM": 70.9}, "range_over_the_methods_kJ_per_mol": 28.5, "that_range_as_percent_of_ωB97M-V's_barrier": 56, "by_ωB97M-V_it_runs": "from intermediate 3 to saddle 4", "its_parts_by_ωB97M-V_kJ_per_mol": {"energy_in_a_vacuum": 200.8, "the_continuum": -150.3, "zero_point_energy": -1.1, "thermal_enthalpy": -1.7, "minus_T_times_entropy": 2.8}, "the_same_rise_by_the_structures'_B3LYP-D4_kJ_per_mol": 34.4}, "rates": [{"celsius": 25, "barrier_by_ωB97M-V_kJ_per_mol": 50.6, "log10_of_the_rate_per_second_with_1_mol_per_L_of_etchant": {"ωB97M-V": 3.9, "PBE0-D3(BJ)": 5.4, "r²SCAN-D4": 5.1, "LC-ωPBE-D3(BJ)": 4.3, "ωB97M-V in C-PCM": 0.4}}, {"celsius": 80, "barrier_by_ωB97M-V_kJ_per_mol": 51.1, "log10_of_the_rate_per_second_with_1_mol_per_L_of_etchant": {"ωB97M-V": 5.3, "PBE0-D3(BJ)": 6.5, "r²SCAN-D4": 6.3, "LC-ωPBE-D3(BJ)": 5.6, "ωB97M-V in C-PCM": 2.3}}, {"celsius": 160, "barrier_by_ωB97M-V_kJ_per_mol": 51.9, "log10_of_the_rate_per_second_with_1_mol_per_L_of_etchant": {"ωB97M-V": 6.7, "PBE0-D3(BJ)": 7.7, "r²SCAN-D4": 7.5, "LC-ωPBE-D3(BJ)": 7.0, "ωB97M-V in C-PCM": 4.3}}], "another_path": {"mechanism": "binding first: the metal takes a new group, beside its waters or in place of one, and the bond breaks afterwards", "points": ["the reactants' complex", "saddle 1", "intermediate 1", "saddle 2", "intermediate 2", {"point": "saddle 5", "what": "Between the two ends of its descents, Zr6–O5 breaks.", "unstable_mode_per_cm": "76i", "that_mode_mostly_changes": ["O5–Zr6"], "free_energy_at_25_C_kJ_per_mol": {"ωB97M-V": -73.4, "PBE0-D3(BJ)": -64.6, "r²SCAN-D4": -74.4, "LC-ωPBE-D3(BJ)": -77.4, "ωB97M-V in C-PCM": -78.5}, "energy_without_thermal_terms_by_ωB97M-V_kJ_per_mol": -156.7, "centre": "Zr6", "centre's_charge": 1.79, "centre's_neighbours": [{"atoms": "Zr6–O5", "group": "OH(Zr), which leaves", "length_ang": 3.209, "bond_order": 0.05, "charge": -0.81, "hydrogen_bonds_accepted": 1}, {"atoms": "Zr6–O4", "group": "OH", "length_ang": 2.06, "bond_order": 0.67, "charge": -0.85, "hydrogen_bonds_accepted": 1, "angle_from_the_leaving_atom": 72}, {"atoms": "Zr6–O7", "group": "OH", "length_ang": 1.977, "bond_order": 0.93, "charge": -0.83, "hydrogen_bonds_accepted": 0, "angle_from_the_leaving_atom": 178}, {"atoms": "Zr6–O8", "group": "OH", "length_ang": 1.973, "bond_order": 0.94, "charge": -0.82, "hydrogen_bonds_accepted": 0, "angle_from_the_leaving_atom": 76}, {"atoms": "Zr6–O9", "group": "OH₂", "length_ang": 2.27, "bond_order": 0.34, "charge": -0.73, "hydrogen_bonds_accepted": 0, "angle_from_the_leaving_atom": 92}, {"atoms": "Zr6–O10", "group": "O(P)", "length_ang": 2.087, "bond_order": 0.58, "charge": -0.96, "hydrogen_bonds_accepted": 0, "angle_from_the_leaving_atom": 70}], "other_imaginary_modes_counted_as_real_per_cm": ["34i"]}, "the products' complex"], "barrier_at_25_C_kJ_per_mol": {"ωB97M-V": 62.6, "PBE0-D3(BJ)": 48.3, "r²SCAN-D4": 54.1, "LC-ωPBE-D3(BJ)": 58.5, "ωB97M-V in C-PCM": 96.5}}, "other_minima": [{"point": "intermediate 4", "what": "an intermediate with the bond whole, and a new group other than water on the metal", "molecules": "Zr₂H₁₃PO₁₃", "free_energy_at_25_C_kJ_per_mol": {"ωB97M-V": -108.9, "PBE0-D3(BJ)": -87.9, "r²SCAN-D4": -104.5, "LC-ωPBE-D3(BJ)": -109.3, "ωB97M-V in C-PCM": -128.4}, "energy_without_thermal_terms_by_ωB97M-V_kJ_per_mol": -199.0, "centre": "Zr6", "centre's_charge": 1.75, "centre's_neighbours": [{"atoms": "Zr6–O5", "group": "OH(Zr), which leaves", "length_ang": 2.195, "bond_order": 0.43, "charge": -0.8, "hydrogen_bonds_accepted": 0}, {"atoms": "Zr6–O7", "group": "OH₂", "length_ang": 2.229, "bond_order": 0.39, "charge": -0.71, "hydrogen_bonds_accepted": 0, "angle_from_the_leaving_atom": 78}, {"atoms": "Zr6–O8", "group": "OH", "length_ang": 1.981, "bond_order": 0.93, "charge": -0.82, "hydrogen_bonds_accepted": 0, "angle_from_the_leaving_atom": 161}, {"atoms": "Zr6–O9", "group": "OH", "length_ang": 1.974, "bond_order": 0.94, "charge": -0.82, "hydrogen_bonds_accepted": 0, "angle_from_the_leaving_atom": 94}, {"atoms": "Zr6–O10", "group": "OH(P)", "length_ang": 2.383, "bond_order": 0.25, "charge": -0.86, "hydrogen_bonds_accepted": 0, "angle_from_the_leaving_atom": 82}, {"atoms": "Zr6–O12", "group": "O(P)", "length_ang": 2.096, "bond_order": 0.61, "charge": -0.97, "hydrogen_bonds_accepted": 0, "angle_from_the_leaving_atom": 90}]}], "net_reaction": {"about": "That bond's reaction with the neutral reagent, between separate molecules in the continuum with no explicit water, each at 1 mol/L but for water, which is pure. Against eight measured equilibria, ωB97M-V's net reactions are 28 kJ/mol (109%) too favourable for the four in which HF replaces a borate's OH, and 6 (47%) off on average for the rest.", "smiles": "O=P(O)(O)O + [OH][Zr]([OH])([OH])[O][Zr]([OH])([OH])[OH] >> O=P(O)(O)[O][Zr]([OH])([OH])[OH] + [OH][Zr]([OH])([OH])[OH]", "free_energy_at_25_C_kJ_per_mol": {"ωB97M-V": -19.7, "PBE0-D3(BJ)": -18.8, "r²SCAN-D4": -15.9, "LC-ωPBE-D3(BJ)": -23.1, "CCSD(T)": -13.1, "ωB97M-V in C-PCM": -10.2}, "energy_without_thermal_terms_by_ωB97M-V_kJ_per_mol": -13.8}, "other_saddles_or_held_points": {"about": "These are the structures' own B3LYP-D4 energies, with no thermal terms, above the reactants' complex. None is on the paths above.", "list": [{"between": ["intermediate 3", "a side reaction's product"], "is_a_saddle": true, "energy_kJ_per_mol": -21.5, "changing_bonds_ang": ["Zr–O 3.12"]}, {"between": ["intermediate 4", "intermediate 3"], "is_a_saddle": true, "energy_kJ_per_mol": -8.8, "changing_bonds_ang": ["O–H 1.18", "O–H 1.23"]}, {"between": ["the products' complex", "an intermediate with the bond whole, and a new group other than water on the metal"], "is_a_saddle": true, "energy_kJ_per_mol": 20.4, "changing_bonds_ang": ["O–Zr 3.07"]}, {"between": ["intermediate 4", "an intermediate with the bond whole, and a new group other than water on the metal"], "is_a_saddle": true, "energy_kJ_per_mol": 22.0, "changing_bonds_ang": ["Zr–O 3.09"]}, {"between": ["intermediate 3", "an intermediate with the bond whole, and a new group other than water on the metal"], "is_a_saddle": true, "energy_kJ_per_mol": 24.0, "changing_bonds_ang": ["O–H 1.19", "O–H 1.25"]}, {"between": ["the reactants' complex", "an intermediate with the bond whole, and a new group other than water on the metal"], "is_a_saddle": true, "energy_kJ_per_mol": 38.8, "changing_bonds_ang": ["Zr–O 3.22"]}, {"between": ["the reactants' complex", "intermediate 2"], "is_a_saddle": true, "energy_kJ_per_mol": 46.3, "changing_bonds_ang": ["Zr–O 3.07"]}]}, "starts_in_the_search": 9952, "doubts": ["Some of these results are doubtful; see the notes after them."], "series": ["M(OH)₃–OM(OH)₃, in which what changes is the element M", "Zr(OH)₃–OZr(OH)₃ with each etchant"], "structures_ang": {"the separate cluster": ["O -2.193 0.197 0.410", "Zr -0.830 1.626 0.613", "O -0.705 2.315 2.484", "O -1.152 3.175 -0.607", "O 0.803 0.642 0.095", "Zr 1.154 -1.198 -0.498", "O -0.678 -2.026 -0.481", "O 2.355 -2.143 0.782", "O 2.017 -1.304 -2.283", "H -1.859 -0.671 0.086", "H -0.730 1.782 3.292", "H -1.416 3.128 -1.537", "H -1.011 -2.685 -1.108", "H 2.250 -2.194 1.743", "H 1.997 -0.644 -2.992"], "the reactants' complex": ["O 2.259 1.353 0.136", "Zr 1.567 -0.143 -1.445", "O 0.605 -1.480 -2.674", "O 3.374 -0.065 -2.281", "O 1.113 -1.258 0.137", "Zr -0.589 -1.831 0.893", "O -0.197 -0.525 2.624", "O -0.814 -3.492 1.952", "O -2.213 -0.657 0.540", "O -1.128 3.957 2.073", "P -0.877 2.710 1.292", "O 0.278 1.819 1.757", "O -0.611 3.121 -0.222", "O -2.215 1.844 1.308", "O 0.282 1.379 -1.916", "O -0.935 -2.782 -1.087", "H -2.161 0.888 0.983", "H 0.507 -1.438 -3.636", "H 4.182 -0.511 -1.990", "H -0.821 -0.512 3.367", "H -0.136 -4.144 2.184", "H -2.741 -0.758 -0.266", "H -0.411 -2.330 -1.841", "H 1.527 1.587 0.793", "H -0.269 2.399 -0.851", "H -0.012 0.448 2.349", "H -0.385 1.226 -2.602", "H 2.646 2.189 -0.166", "H -1.825 -2.995 -1.411"], "saddle 1": ["O 3.633 0.069 -0.461", "Zr 1.786 -0.466 -0.957", "O -0.327 -0.428 -1.737", "O 2.180 -2.224 -1.818", "O 1.021 -1.012 0.786", "Zr -0.384 -1.711 1.945", "O 2.031 0.415 -3.124", "O 0.292 -3.223 3.030", "O -1.914 -2.422 0.874", "O -2.137 0.221 -0.038", "P -2.216 1.650 0.450", "O -2.412 1.661 2.023", "O -3.563 2.358 -0.068", "O -1.101 2.559 0.013", "O 1.244 1.724 -0.669", "O -1.013 -0.193 3.141", "H 0.315 2.031 -0.400", "H -0.506 0.013 -2.581", "H 1.638 -2.850 -2.315", "H 2.128 1.378 -3.202", "H 1.207 -3.495 3.188", "H 2.727 0.028 -3.680", "H -0.981 -0.193 4.109", "H 4.121 0.877 -0.260", "H -4.375 1.868 0.145", "H -1.064 -0.158 -1.090", "H 1.878 2.274 -0.185", "H -2.339 -1.698 0.374", "H -1.868 0.947 2.507"], "intermediate 1": ["O 2.093 1.695 -0.078", "Zr 2.117 -0.131 -1.407", "O 2.466 -0.937 -3.212", "O 3.868 -0.577 -0.577", "O 0.788 -1.239 -0.539", "Zr -0.863 -1.579 0.562", "O -2.662 -1.447 2.107", "O -1.949 -2.643 -0.733", "O -0.247 -3.069 1.742", "O -1.709 0.327 0.122", "P -1.379 1.840 0.043", "O -0.227 2.155 0.997", "O -2.699 2.622 0.541", "O -1.167 2.313 -1.375", "O 0.917 1.376 -2.536", "O 0.103 -0.184 2.235", "H 0.085 1.775 -2.087", "H 1.886 -0.905 -3.986", "H 4.742 -0.167 -0.623", "H -3.031 -2.281 2.443", "H -2.438 -2.394 -1.530", "H -0.028 -3.166 2.678", "H 0.075 0.759 1.908", "H 2.741 1.665 0.644", "H -2.948 2.421 1.459", "H -3.422 -0.902 1.846", "H 0.658 1.116 -3.434", "H 1.200 1.935 0.344", "H 1.030 -0.375 2.446"], "saddle 2": ["O -0.625 -2.763 -0.824", "Zr 0.004 -1.814 0.887", "O -2.028 -0.644 0.959", "O -0.939 -2.941 2.240", "O 0.627 -0.146 -0.253", "Zr -0.307 0.993 -1.625", "O -0.819 -0.954 -2.622", "O -2.208 1.172 -1.023", "O 0.316 1.607 -3.410", "O 1.824 1.436 1.136", "P 1.349 2.856 0.686", "O 0.737 3.678 1.761", "O 2.661 3.644 0.193", "O 0.463 2.630 -0.565", "O 1.839 -2.584 1.103", "O 0.433 -0.366 2.681", "H 3.160 3.192 -0.509", "H -2.825 -1.173 1.113", "H -1.707 -2.907 2.824", "H -0.347 -1.190 -3.436", "H -2.998 1.275 -1.574", "H 1.176 1.490 -3.839", "H 0.923 0.441 2.401", "H -1.317 -3.440 -0.819", "H -2.250 0.018 0.250", "H -0.770 -1.754 -1.987", "H 2.638 -2.335 0.618", "H 1.331 0.634 0.457", "H -0.342 -0.055 3.176"], "intermediate 2": ["O 1.477 -2.225 -0.085", "Zr -0.409 -1.788 1.072", "O -0.989 -3.611 0.599", "O -2.181 -0.945 1.687", "O 0.536 0.207 1.198", "Zr -0.057 2.022 0.298", "O -1.768 1.600 1.707", "O 0.617 3.630 1.204", "O -1.453 2.464 -1.030", "O 1.429 1.727 -1.099", "P 1.892 0.560 -2.032", "O 0.689 -0.081 -2.691", "O 2.817 1.258 -3.154", "O 2.815 -0.386 -1.301", "O 0.387 -2.191 2.863", "O -1.047 -0.975 -0.979", "H 1.459 0.195 1.498", "H -1.070 -4.322 -0.048", "H -3.026 -1.167 1.269", "H -2.022 0.611 1.748", "H 0.322 4.544 1.075", "H -2.267 1.986 -1.241", "H -1.800 -0.365 -0.997", "H 1.482 -3.011 -0.653", "H 2.333 1.873 -3.731", "H -2.586 2.099 1.554", "H 0.775 -1.564 3.489", "H 2.026 -1.509 -0.558", "H -0.380 -0.636 -1.665"], "saddle 3": ["O 1.463 -2.289 -0.117", "Zr -0.325 -1.837 1.192", "O -0.948 -3.689 0.904", "O -2.059 -0.965 1.885", "O 0.504 0.201 1.081", "Zr 0.018 2.092 0.217", "O -1.961 1.422 0.963", "O 0.577 3.403 1.564", "O -1.017 3.070 -1.147", "O 1.769 1.844 -0.884", "P 1.801 0.682 -1.936", "O 0.359 0.339 -2.260", "O 2.531 1.287 -3.239", "O 2.675 -0.463 -1.495", "O 0.662 -2.122 2.906", "O -1.136 -1.244 -0.876", "H 1.425 0.212 1.391", "H -1.251 -4.341 0.260", "H -2.918 -1.397 1.773", "H -2.098 0.485 1.354", "H 0.354 4.345 1.598", "H -1.657 2.857 -1.838", "H -2.005 -0.816 -0.848", "H 1.416 -3.081 -0.673", "H 2.063 2.042 -3.635", "H -2.760 1.669 0.473", "H 1.119 -1.491 3.478", "H 1.944 -1.574 -0.658", "H -0.544 -0.640 -1.433"], "intermediate 3": ["O 1.624 -2.159 0.077", "Zr -0.353 -1.821 1.189", "O -1.085 -3.651 0.826", "O -2.101 -0.936 1.835", "O 0.309 0.268 1.088", "Zr -0.158 2.102 0.025", "O -2.122 1.385 0.744", "O 0.544 3.343 1.391", "O -1.194 3.411 -1.069", "O 1.860 1.971 -0.819", "P 1.596 0.893 -1.902", "O 0.046 0.783 -1.807", "O 1.997 1.477 -3.337", "O 2.339 -0.398 -1.763", "O 0.612 -2.233 2.864", "O -0.943 -1.463 -0.973", "H 1.201 0.338 1.464", "H -1.598 -4.005 0.088", "H -2.930 -1.435 1.820", "H -2.223 0.470 1.191", "H 1.404 3.478 1.811", "H -1.875 3.291 -1.745", "H -0.575 -0.626 -1.391", "H 1.901 -1.489 -0.620", "H 1.595 2.339 -3.544", "H -2.957 1.630 0.317", "H 1.484 -2.448 3.219", "H 2.405 -2.329 0.625", "H -0.806 -2.184 -1.606"], "saddle 4": ["O -0.725 1.398 0.801", "Zr -1.580 -0.699 0.954", "O -1.826 -2.636 1.301", "O -1.882 0.012 3.135", "O -1.007 -0.764 -0.997", "Zr 2.150 -0.061 -1.377", "O 4.005 0.181 -2.010", "O 1.895 -2.024 -1.362", "O 2.344 0.218 0.653", "O 0.909 1.761 -1.226", "P 0.317 1.711 -2.684", "O 1.110 0.471 -3.204", "O -1.214 1.301 -2.553", "O 0.418 2.960 -3.482", "O -3.474 -0.152 0.777", "O 0.446 -0.982 1.898", "H -1.024 -1.590 -1.500", "H -1.191 -3.334 1.511", "H -1.104 0.229 3.674", "H -2.555 0.683 3.335", "H 1.092 -2.507 -1.121", "H 2.379 1.117 1.014", "H 1.231 -0.515 1.437", "H -0.086 1.592 0.050", "H -1.282 0.476 -1.969", "H 4.475 1.023 -2.100", "H -4.178 0.200 1.337", "H -0.367 1.817 1.599", "H 0.726 -1.886 2.108"], "the products' complex": ["O -0.854 0.179 -1.579", "Zr -1.881 -0.917 0.113", "O -2.601 -2.352 -1.021", "O -1.439 1.110 1.026", "O -0.081 -1.719 0.559", "Zr 2.347 0.928 0.723", "O 1.546 -0.110 2.223", "O 0.838 2.303 0.567", "O 3.922 1.980 1.262", "O 1.730 0.411 -1.318", "P 2.609 -0.889 -1.472", "O 3.403 -0.767 -0.135", "O 1.622 -2.128 -1.373", "O 3.411 -1.003 -2.718", "O -2.886 -1.235 1.804", "O -3.632 0.368 -0.743", "H 0.459 -1.313 1.272", "H -3.118 -2.599 -1.797", "H -0.569 1.597 0.841", "H -1.643 1.235 1.965", "H 0.718 2.859 -0.217", "H 4.605 2.441 0.754", "H -3.930 0.190 -1.649", "H 0.142 0.308 -1.515", "H 0.943 -2.029 -0.620", "H 2.041 -0.457 2.980", "H -2.897 -0.735 2.631", "H -1.233 1.012 -1.900", "H -3.572 1.334 -0.662"], "saddle 5": ["O -0.838 1.639 1.667", "Zr -1.509 -0.278 1.448", "O -2.565 -0.890 2.999", "O 2.402 -0.804 0.943", "O -0.625 -1.494 0.073", "Zr 1.975 0.156 -0.829", "O 3.597 1.118 -1.423", "O 2.013 -1.445 -1.982", "O 1.481 1.871 0.573", "O 0.270 0.925 -1.755", "P -0.923 0.513 -2.647", "O -1.151 -1.039 -2.413", "O -2.207 1.248 -2.082", "O -0.770 0.816 -4.093", "O -2.998 0.249 0.170", "O 0.398 -0.807 2.572", "H 0.049 -2.157 0.283", "H -2.611 -1.775 3.391", "H 0.568 1.840 1.022", "H 2.785 -1.693 0.894", "H 1.358 -1.962 -2.470", "H 2.130 2.032 1.277", "H 0.608 -0.337 3.394", "H -0.955 -1.312 -1.453", "H -2.546 0.886 -1.191", "H 4.207 0.838 -2.121", "H -3.950 0.299 0.334", "H -1.429 2.368 1.426", "H 1.236 -0.807 1.992"], "intermediate 4": ["O -1.778 0.695 -2.818", "Zr -0.272 0.130 -1.664", "O 1.003 1.728 -1.726", "O -1.571 -1.665 -1.122", "O -0.940 0.836 0.233", "Zr 0.055 1.025 2.181", "O 1.488 2.044 0.811", "O 1.482 1.227 3.539", "O -1.235 2.359 2.854", "O 1.029 -1.044 1.513", "P -0.139 -1.945 2.246", "O -0.908 -0.710 2.858", "O -0.946 -2.650 1.181", "O 0.477 -2.811 3.297", "O 1.195 -1.162 -1.008", "O 0.389 -0.842 -3.633", "H -1.891 0.694 0.371", "H 0.758 2.568 -2.141", "H -2.533 -1.553 -1.167", "H -1.356 -2.060 -0.209", "H 2.434 1.075 3.599", "H -2.146 2.572 2.607", "H 0.097 -0.493 -4.491", "H -2.295 0.336 -3.551", "H 1.393 1.994 -0.197", "H 2.431 2.065 1.031", "H 1.348 -2.060 -1.334", "H 1.142 -1.168 0.492", "H 1.288 -1.187 -3.754"]}, "notes_on_the_results": {"doubts": ["Another path's highest level is nearly as low, and its barrier differs by over 10 kJ/mol. Which of the two is taken is uncertain."]}, "run_times": ["search by a learned potential (OrbMol-v2) plus a model of solvation (29 atoms): 614 s on 32 vCPUs (Intel Xeon).", "convergence of saddles, with the descents to their ends, by B3LYP-D4 in C-PCM water, in PySCF, 13 runs (29 atoms): 499 to 3,699 s each on 16 vCPUs (AMD EPYC, Intel Xeon).", "relaxation of the lowest candidates by B3LYP-D4 in C-PCM water, in PySCF, 8 runs (29 atoms): 217 to 1,390 s each on 16 vCPUs (AMD EPYC, Intel Xeon).", "search by a learned potential (OrbMol-v2) plus a model of solvation, 6 runs (14 to 29 atoms): 165 to 3,218 s each on 16 vCPUs (AMD EPYC, Intel Xeon).", "vibrations by B3LYP-D4 in C-PCM water, in PySCF, 12 runs (29 atoms): 1,100 to 1,762 s each on 32 vCPUs (AMD EPYC, Intel Xeon).", "def2-TZVPD single points in PySCF, in four functionals in SMD water, and in ωB97M-V also in C-PCM and a vacuum, 18 runs (29 atoms): 1,072 to 1,735 s each on 8 vCPUs (AMD EPYC, Intel Xeon).", "relaxation of the lowest candidates by B3LYP-D4 in C-PCM water, in PySCF, 2 runs (14 to 15 atoms): 233 to 240 s each on 8 vCPUs (AMD EPYC).", "vibrations by B3LYP-D4 in C-PCM water, in PySCF, 4 runs (14 to 15 atoms): 88 to 340 s each on 16 vCPUs (AMD EPYC).", "relaxation of the lowest candidates by B3LYP-D4 in C-PCM water, in PySCF, 4 runs (8 to 14 atoms): 66 to 160 s each on 4 vCPUs (AMD EPYC).", "def2-TZVPD single points in PySCF, in four functionals in SMD water, and in ωB97M-V also in C-PCM and a vacuum, 6 runs (8 to 15 atoms): 120 to 511 s each on 4 vCPUs (AMD EPYC, Intel Xeon).", "search by a learned potential (OrbMol-v2) plus a model of solvation, 2 runs (8 to 9 atoms): 161 to 228 s each on 4 vCPUs (AMD EPYC).", "vibrations by B3LYP-D4 in C-PCM water, in PySCF, 2 runs (8 to 9 atoms): 79 to 128 s each on 4 vCPUs (AMD EPYC)."]}